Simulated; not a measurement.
{"formula": "NaY(PO4)F", "space_group": "C2/m", "property": "point defect", "of": {"defect": "N on O's site", "site": ["O", "8j", 0.1938, 0.3243, 0.6544]}, "method": {"name": "DD-RSH-CAM supercell at one k-point, with the atoms held where r²SCAN left them after a search in PBEsol, and corrected for its size", "program": "VASP 6.6.1, with our DFT code for the band gap and the permittivities, and pydefect 0.10.1 for the correction", "known_error": "Four deep acceptors' levels were 0.4 to 1.2 eV deeper than measured."}, "notes": ["Only the nearest neighbours are listed, so longer bonds may be left out.", "The remaining notes are on the crystal's structure and ground state.", "The gap in r²SCAN is typically 20 to 30% too narrow, by our tests."], "caution": "Some of these results are doubtful; see the notes after them.", "structure": {"cell": {"a": 8.916, "b": 6.936, "c": 6.472, "beta": 105.99}, "sites": [["Na", "4g", 0, 0.205, 0], ["Y", "4i", 0.2172, 0, 0.6175], ["P", "4i", 0.346, 0, 0.2233], ["O", "4i", 0.2411, 0, 0.992], ["O", "4i", 0.4821, 0, 0.7744], ["O", "8j", 0.1938, 0.3243, 0.6544], ["F", "4i", 0.0192, 0, 0.3096]], "relaxed_in": "r²SCAN", "starting_structure": "a calculated one from the Materials Project"}, "values": {"host_band_gap_eV": 9.97, "stable_charges": null, "transition_levels": [{"charges": "+3/+2", "above_valence_band_eV": 0.74, "below_conduction_band_eV": 9.23}, {"charges": "+2/0", "above_valence_band_eV": null, "below_conduction_band_eV": null}, {"charges": "0/-1", "above_valence_band_eV": 4.78, "below_conduction_band_eV": 5.19}]}, "ground_state": {"method": "r²SCAN", "program": "our DFT code", "energy_above_hull_meV_per_atom": 2, "magnetic_order": "none"}, "notes_on_the_results": {"notes": ["Charges from +3 to −1 were calculated, in a supercell of 64 atoms whose images lie 9.5 Å apart. There, at one mean-value k-point, away from Γ, VASP relaxed 18 defect structures with PBEsol, and then, with r²SCAN, the best at each charge that the defect held. A relaxation stops, often at its first step in the second functional, once it is predicted to gain under 4 meV more in the first or 8 meV in the second, and that gain is counted. One that runs out of steps may have up to 50 meV left. The size correction (after Kumagai and Oba) uses a static permittivity of 8.4 to 12.1 by axis. Of three sites it is on the one that is lowest at a charge of −1, by 0.22 and 0.27 eV in PBEsol. Its other charges were started only there, and on another site its levels may differ.", "VASP then ran DD-RSH-CAM on five of the defect's structures and on the perfect cell, with the atoms held. Those are the states that were stable in r²SCAN or might become so, and the hybrid hasn't tested any other charge. The valence-band top is the perfect cell's highest level, moved by r²SCAN's step from its k-point to the true top, and the gap of 10.0 eV is DD-RSH-CAM's by our DFT code. DD-RSH-CAM's share of exact exchange falls from 100% at short range to 36% at long range, which is the inverse of the crystal's electronic permittivity, and is half way between at 0.3 Å.", "At a charge of +1 it was run only without spin, between two states that have spin. So a lower state there may have been missed, and the level that skips it isn't settled.", "As the Fermi level rises through the gap, the defect's charge seems to go from +3 to +2, then 0, then −1. (+3/+2) lies 0.74 eV above the valence-band top and 9.23 eV below the conduction-band bottom. (+2/0) isn't settled, and came out 3.05 eV above the valence-band top and 6.92 eV below the conduction-band bottom. It takes more than one electron at once, but there the charge +1 lies 0.10 eV higher, so near that a negative U isn't shown. (0/−1) lies 4.78 eV above the valence-band top and 5.19 eV below the conduction-band bottom.", "Counting from the valence-band top, the study from r²SCAN's energies, in HSE06's gap of 7.5 eV, has (+3/+2) at 0.01 eV; (+2/+1) at 1.22 eV; (+1/0) at 1.30 eV; (0/−1) at 2.93 eV. That puts (+3/+2) 7.51 eV, (+2/+1) 6.29 eV, (+1/0) 6.22 eV and (0/−1) 4.58 eV below HSE06's conduction-band bottom.", "At a charge of −1, it has 1 P at 1.56 Å and 2 Y at 2.20 to 2.37 Å, where O had 1 P at 1.55 Å and 2 Y at 2.28 to 2.45 Å. At a charge of 0, with one unpaired electron and 80% of the atoms' spin on one N, it has 1 P at 1.62 Å and 1 Y at 2.33 Å, where O had 1 P at 1.55 Å and 1 Y at 2.28 Å. At a charge of +2, with one unpaired electron and 69% of the atoms' spin on one N, it has 1 O at 1.35 Å and 1 P at 1.70 Å, where O had 1 P at 1.55 Å and 1 Y at 2.28 Å (of which 1 Y is now 3.72 Å away), and lies 1.9 Å off the site, and one O atom has moved 1.9 Å towards the defect's site. At a charge of +3, it has 1 O at 1.28 Å and 1 P at 1.73 Å, where O had 1 P at 1.55 Å and 1 Y at 2.28 Å (of which 1 Y is now 3.76 Å away), and lies 1.9 Å off the site, and one O atom has moved 2.0 Å towards the defect's site.", "At a charge of +3, DD-RSH-CAM leaves a force of 4.7 eV/Å, net of any in the perfect cell, on an atom, so that state might gain up to some tenths of an eV by relaxing.", "In the study in r²SCAN, the last hole at a charge of +3 is bound hardly more deeply, if at all, than one that traps itself in the perfect crystal, which gains 1.09 eV with its self-interaction avoided. So it may belong or pass to the host, and that charge may not be stable. In our tests on nine oxides of Zn, Cd or main-group metals, DD-RSH-CAM's gap was always wider than the measured one, by 0.7 eV on average. So this gap may be too wide, and levels may lie nearer one edge or both than is given."]}, "run_times": {"this_property": ["Our DFT code, r²SCAN DFPT permittivity and Born charges with their ground state (16 atoms, 48 k-points, further k-points of its own for the field's response): 14 s on 4 vCPUs (Intel Xeon 6975P-C).", "Our DFT code, RPA@r²SCAN dielectric matrix at one q-point with its ground state (16 atoms, 4 k-points, 803 empty bands, 150 eV screening cutoff): 19 s on 16 vCPUs (AMD EPYC).", "Our DFT code, DD-RSH-CAM single point (16 atoms, 30 k-points): 62 s on 16 vCPUs (Intel Xeon).", "Our DFT code, DD-RSH-CAM's screened stand-in single point with band energies (16 atoms, 30 k-points, bands at 2 k-points): 44 s on 16 vCPUs (Intel Xeon).", "Our DFT code, r²SCAN single point (16 atoms, 48 k-points): 9 s on 4 vCPUs (Intel Xeon).", "Our DFT code, HSE06 single point with band energies (16 atoms, 30 k-points, bands at 2 k-points): 37 s on 16 vCPUs (Intel Xeon).", "Our DFT code, r²SCAN single point with band energies (16 atoms, 100 k-points, bands at 4 k-points): 13 s on 4 vCPUs (Intel Xeon).", "Our DFT code, r²SCAN DFPT Γ-point phonons, permittivity and Born charges with their ground state (16 atoms, 48 k-points, further k-points of its own for the field's response): 28 s on 16 vCPUs (AMD EPYC).", "pydefect, finite-size charge corrections, 25 runs: 2 to 4 s each on 4 vCPUs, summing to 57 s.", "Its runs, timed or not, include those on the perfect crystal, and the semilocal search for the defect's structures."]}}